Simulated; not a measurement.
{"formula": "MoCoRu2", "space_group": "P4/mmm", "property": "optical response and colour of a metal", "method": {"name": "r²SCAN", "program": "dft", "known_error": "In our tests on 21 metals, its reflectance near 633 nm missed the measured one by 4 percentage points in the median, but by 19 to 28 in copper, TiN and AuAl₂, and in an earlier test by 38 in VN."}, "notes": ["The spectrum is that of independent particles, without local fields or spin–orbit coupling. The free electrons' damping isn't calculated, but taken as 0.1 eV. The transitions between bands are smeared by 0.1 eV, and their lifetimes, which would smooth peaks and dips, are left out.", "A reflectance is a flat surface's at normal incidence, and the colour is that of its mirror reflection in daylight. They and ε are means over polarisations. The film is free-standing and has that mean ε, and the sunlight is AM1.5G. The sphere is far smaller than the wavelength, and a value for a range is a mean over photon energy.", "These are the figures of the magnetic order that is given, and can change much with that order. The plasma energy and colour can be far off if the moments are false. Its magnetic order, with its orbitals, has less symmetry than the structure, and so adds to any difference between polarisations. Domains, or warmth, would average that part out.", "The lowest plasmon is taken as the first energy at which ε₁ rises through zero with an ε₂ under 2, or under 5 if that zero is sharp. The strongest peak of energy loss can lie far higher. Over 8 eV ε₁ often grazes zero, so the plasmon can be many eV wide, and another zero could have counted. Its energy hasn't been tested against measurement.", "The remaining notes are on the crystal's structure and ground state.", "r²SCAN puts the magnetic metals Cr, Fe and Co too low in energy beside many of their compounds, so one that has been made can seem unstable, most of all where that element is among its competing phases.", "r²SCAN can give a metal moments that are too large, or that the real one lacks, and can choose the wrong order."], "caution": "The crystal's structure or ground state is in some doubt; see the notes after the results.", "structure": {"cell": {"a": 3.778, "c": 3.717}, "sites": [["Mo", "1a", 0, 0, 0], ["Co", "1c", 0.5, 0.5, 0], ["Ru", "2e", 0, 0.5, 0.5]], "relaxed_in": "r²SCAN", "starting_structure": "a calculated one from the Alexandria database"}, "values": {"unscreened_plasma_energy_of_free_electrons_eV": 5.45, "polarisation_of_plasmon_and_onset": "along c", "lowest_plasmon_eV": 10.12, "interband_onset_eV": null, "reflectance_percent": {"450 nm": 70, "550 nm": 71, "633 nm": 71, "650 nm": 71}, "permittivity_at_633_nm": {"ε1": -12, "ε2": 52}, "interband_ε2": {"0.5 eV": 105, "0.75 eV": 87, "1 eV": 86, "1.25 eV": 73, "1.5 eV": 64, "2 eV": 50, "3 eV": 30, "5 eV": 8.2}, "plasmonic_quality_−ε1/ε2_at_633_nm": 0.23, "colour_CIELAB": {"L*": 87, "a*": 0, "b*": 1, "C*": 1}, "sunlight_absorbed_by_an_opaque_piece_percent": 28, "daylight_through_a_10_nm_film_percent": 7, "width_of_hyperbolic_range_eV": null, "absorption_of_a_small_sphere_in_water_um2_per_um3": {"400 to 700 nm": 6.3, "700 to 1350 nm": 2.1}, "mean_interband_ε2_from_800_to_2500_nm": 81}, "ground_state": {"method": "r²SCAN", "program": "dft", "energy_above_hull_meV_per_atom": 109, "magnetic_order": "antiferromagnetic"}, "notes_on_the_results": {"notes": ["The free electrons' plasma energy is 5.45 eV (5.2 across c and 5.9 along c). The plasmon is given for light polarised along c, where the crystal conducts best. That polarisation's ε₁ first rises through zero at 0.71 eV, but with an ε₂ of 96 that is too damped to count as a plasmon. The lowest zero that is sharp, or has little loss, is the plasmon at 10.12 eV.", "For light polarised along c, the ε₂ of the transitions between bands is already over 1 at 0.3 eV, the lowest energy that is looked at, so no onset is given. A clear window, in which it stays under 1 just above the plasmon, is looked for only where the plasmon lies under 5 eV.", "At 633 nm, depending on the polarisation, it reflects 72% across c and 69% along c, a contrast of 4 points by the unrounded values.", "The absorption of a small sphere of it in water has no strong, clear peak between 0.5 and 5 eV, but rises to 36 μm² per μm³ by 5 eV. The sphere's plasmon needs ε₁ near −3.5 and a small ε₂.", "From 0.72 eV to 1.37 eV, ε₁ is negative for one polarisation and positive for another. But to count as hyperbolic it has to be larger in size than ε₂ in both, and no such range is 0.05 eV wide. Within that stretch it comes nearest at 0.79 eV, where ε is −6.0 + 90i across c and 8.7 + 101i along c.", "The order of its spins splits polarisations that the structure makes alike, so its contrast between polarisations and any hyperbolic range may owe something to that order, and aren't given as values.", "The remaining notes are on the crystal's structure and ground state.", "In its magnetic order, a distortion strains the crystal by up to 0.7%, which is averaged out in the structure that is given."]}, "run_times": {"this_property": ["r²SCAN single point with independent-particle optics (8 atoms, 2,000 k-points, 139 bands, k·p interpolation between the k-points, spin-polarised): 2.8 min on 16 vCPUs (AMD EPYC)."]}}